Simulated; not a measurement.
{"formula": "AgCu2HS2O10", "space_group": "C2/m", "property": "relaxed structure and formation energy", "method": {"name": "r²SCAN", "program": "dft", "known_error": "On oxides and halides in our tests, it missed measured formation enthalpies by 0.07 eV per atom and volumes by 1% on average. Its competing phases and elements may have used any of our builds. Put on one zero, their energies agreed within 0.13 meV per atom in nine of ten, but about one magnetic run in fifty ended in another state."}, "notes": ["The hull is built from a list of measured and predicted phases of these elements, in the same method. Most of those were relaxed by a learned potential and then loosely by DFT, which in a few left the potential's cell as it was.", "In our tests the cohesive energies of 22 transition metals missed by 0.4 eV per atom on average, and a compound carries its elements' errors in proportion.", "A label such as O1 counts that element's sites, in the structure's order.", "Our list of phases has no other structure of this formula, so none was compared.", "The relaxed crystal is itself among the listed phases, one from the Materials Project.", "r²SCAN binds monovalent Cu in oxides too weakly against divalent Cu and the metal, by about 0.1 eV for each Cu atom in our test against measurement. So it makes Cu₂O unstable against CuO and Cu, though the real one is stable."], "caution": "Some of these results are doubtful; see the notes after them.", "values": {"formation_energy_eV_per_atom": -0.985, "energy_above_hull_meV_per_atom": 72, "cohesive_energy_eV_per_atom": 3.94, "band_gap_eV": 0.54, "gap_is_direct": false, "least_direct_gap_eV": 0.7, "density_g_per_cm3": 4.3, "volume_Å3_per_atom": 11.1, "magnetic_order": "none", "dimensions_of_bonding": 3, "is_polar": false, "nearest_neighbours_Å": {"H–O": 1.2, "S–O": 1.44, "Cu–O": 1.82, "Ag–O": 2.58}, "neighbours": {"Ag": "8 O (4 at 2.58, 2 at 2.59 and 2 at 2.79 Å)", "Cu": "6 O (2 at 1.82, 2 at 1.90 and 2 at 2.37 Å) [CuO₆ octahedron, uneven bonds, angles 84 to 96°]", "H": "2 O at 1.20 Å (180° apart)", "S": "4 O (1 at 1.44, 1 at 1.46 and 2 at 1.52 Å)", "O1": "1 H at 1.20 Å and 2 Cu at 1.82 Å (Cu–O–Cu 109°)", "O2": "1 S at 1.44 Å and 1 Ag at 2.59 Å (S–O–Ag 101°)", "O3": "1 S at 1.46 Å, 2 Cu at 2.37 Å and 1 Ag at 2.79 Å", "O4": "1 S at 1.52 Å, 1 Cu at 1.90 Å (S–O–Cu 123°) and 1 Ag at 2.58 Å"}, "shortest_distances_of_other_pairs_Å": {"Cu–Cu": 2.96, "Ag–Cu": 3.8}, "lowest_mixture_of_other_formulas": [{"formula": "CuSO4", "space_group": "Pnma", "share_of_atoms": 0.375, "formation_energy_eV_per_atom": -1.219, "structure_is_from": "the Materials Project"}, {"formula": "CuSO4·H2O", "space_group": "P-1", "share_of_atoms": 0.281, "formation_energy_eV_per_atom": -1.187, "structure_is_from": "the Materials Project"}, {"formula": "Ag2SO4", "space_group": "Fddd", "share_of_atoms": 0.219, "formation_energy_eV_per_atom": -0.986, "structure_is_from": "the Materials Project"}, {"formula": "Cu3O4", "space_group": "P2_1/c", "share_of_atoms": 0.073, "formation_energy_eV_per_atom": -0.668, "structure_is_by_analogy": true}, {"formula": "O2", "space_group": "C2/m", "share_of_atoms": 0.052, "formation_energy_eV_per_atom": -0.028, "structure_is_from": "the Materials Project"}], "energy_above_that_mixture_meV_per_atom": 72}, "structure": {"cell": {"a": 8.576, "b": 5.928, "c": 7.974, "beta": 118.81}, "sites": [["Ag", "2a", 0, 0, 0], ["Cu", "4f", 0.25, 0.25, 0.5], ["H", "2c", 0, 0, 0.5], ["S", "4i", 0.4261, 0, 0.2118], ["O", "4i", 0.1553, 0, 0.5482], ["O", "4i", 0.3056, 0, 1.0083], ["O", "4i", 0.3344, 0, 0.3261], ["O", "8j", 0.0429, 0.2914, 0.2597]], "relaxed_in": "r²SCAN", "before_relaxation": {"source": "a calculated one from the Materials Project", "space_group": "C2/m", "cell": {"a": 8.719, "b": 6.125, "c": 8.066, "beta": 120.03}, "sites": [["Ag", "2a", 0, 0, 0], ["Cu", "4f", 0.25, 0.25, 0.5], ["H", "2c", 0, 0, 0.5], ["S", "4i", 0.4165, 0, 0.2059], ["O", "4i", 0.1561, 0, 0.5474], ["O", "4i", 0.3022, 0, 0.9994], ["O", "4i", 0.3154, 0, 0.3079], ["O", "8j", 0.0327, 0.2964, 0.2608]]}}, "notes_on_the_results": {"notes": ["DFT reaches this structure both by itself and after a learned potential has taken the relaxation's first steps. No distortion of lower symmetry was looked for, except any that an order of spins or orbitals brings, so the crystal may be unstable against one.", "With a gap as narrow as this crystal's, r²SCAN can put the wrong valley lowest, as it does in Ge.", "Through its 8 O, Ag shares edges with 4 Cu and 2 S, and corners with 4 S. Through its 6 O, Cu shares edges with 2 Ag and 2 Cu, and corners with 4 S. Through its 4 O, S shares an edge with 1 Ag, and corners with 2 Ag and 4 Cu.", "The formation energy is relative to fcc Ag, fcc Cu, H₂ molecules, orthorhombic S₈ and O₂ molecules.", "No lower state came from starting with parallel or opposed spins.", "The band gap is indirect, from the zone-boundary point k = (1, 0, −0.5) to a point near k = (0, 0.16, 0). The least direct gap lies at a point near k = (0.4, 0, −0.43). Here k is in the reciprocal axes of the conventional cell.", "At its size, the gap in r²SCAN is typically 20 to 40% too narrow, by our tests, and can be under half the real one."]}, "run_times": {"relaxation_and_ground_state": ["The learned potential PET-MAD, first guess at the structure, which DFT may not use (16 atoms): 9 s on 4 vCPUs (Intel Xeon).", "r²SCAN single point, 4 runs (16 atoms): from 15 s (60 k-points, spin-polarised) to 24 s (96 k-points, spin-polarised, light settings) on 4 vCPUs (Intel Xeon), summing to 75 s.", "r²SCAN single point, 2 runs (16 atoms, 256 k-points): 12 s each on 16 vCPUs (Intel Xeon).", "r²SCAN relaxation, 4 runs (16 atoms): from 7 s (60 k-points, 3 steps) to 14 s (96 k-points, 8 steps) on 16 vCPUs, summing to 37 s.", "r²SCAN single point with band energies, 2 runs (16 atoms, 144 k-points): 4 s (bands at 41 k-points) and 19 s (bands at 217 k-points) on 16 vCPUs.", "r²SCAN single point with band energies (16 atoms, 144 k-points, bands at 15 k-points): 24 s on 4 vCPUs (Intel Xeon).", "Together these used 30 vCPU-minutes."]}}